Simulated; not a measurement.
{"formula": "BaSc2F8", "space_group": "C2/m", "property": "spin–orbit splittings at the band edges", "method": {"name": "r²SCAN with spin–orbit coupling", "program": "dft", "known_error": "In our tests on 11 semiconductors with no atom heavier than tellurium, r²SCAN's split-off energies were typically 5% under the measured ones (in Carrier and Wei, arXiv:cond-mat/0403409), while its gaps are usually too narrow, and its spin splittings have had only one test against measurement (Sakano et al., arXiv:1205.3005)."}, "notes": ["The bands, and so the gap, were made self-consistent with spin–orbit coupling, with no atom moved.", "The crystal has an inversion, which with time reversal keeps every level twofold, so no band's spins are split.", "Coordinates of k are in the reciprocal axes of the conventional cell.", "The remaining notes are on the crystal's structure and ground state.", "The gap of a halide in r²SCAN is typically 25 to 35% too narrow, by our tests."], "values": {"r²SCAN_gap_without_the_coupling_eV": 6.2, "r²SCAN_gap_with_the_coupling_eV": 6.2, "valence_top_at": "zone-boundary point k = (0, 1, 0)", "conduction_bottom_at": "near k = (0, 0.5, 0)", "valence_spin_splitting_meV": 0, "valence_spin_splitting_coefficient_α_eV_Å": 0, "conduction_spin_splitting_meV": 0, "conduction_spin_splitting_coefficient_α_eV_Å": 0}, "structure": {"cell": {"a": 6.61, "b": 10.093, "c": 4.097, "beta": 98.14}, "sites": [["Ba", "2a", 0, 0, 0], ["Sc", "4h", 0, 0.3265, 0.5], ["F", "4g", 0, 0.2697, 0], ["F", "4i", 0.4043, 0, 0.2348], ["F", "8j", 0.1893, 0.1429, 0.5566]], "relaxed_in": "r²SCAN", "starting_structure": "a calculated one from the Alexandria database"}, "ground_state": {"method": "r²SCAN", "program": "dft", "energy_above_hull_meV_per_atom": 16, "magnetic_order": "none"}, "notes_on_the_results": {"notes": ["Without the coupling, neither edge is a threefold level that lies clear of the other bands, so no split-off energy is given."]}, "run_times": {"this_property": ["r²SCAN+SOC single point with band energies (11 atoms, 80 k-points, with a search for the band edges over many further k-points): 9 s on 16 vCPUs (AMD EPYC)."]}}